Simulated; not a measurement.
{"material": "amorphous C₄₂H₂₉Si₂₉ at 2.034 g/cm³", "nominal_atomic_percent": {"C": 42.0, "H": 29.0, "Si": 29.0}, "how_its_cells_were_made": "Learned potentials (NEPs) cooled 6 melts of about 124 atoms (starting temperature 3400 to 3900 K) at 7.4 to 8.4 K/ps, at the stated density. Of several coolings of each, the amorphous one of lowest energy was annealed by the learned potential PET-MAD. The amorphous ones were 6 from the NEP fitted to PBEsol. VASP, in r²SCAN+rVV10 without spin, then relaxed each glass's atoms at 0 K. Springs hindered gas molecules from forming while it was hot. The density is an input. So fast a quench leaves far more dangling bonds than a real film has, and the composition may really crystallise or unmix.", "cell": "Number 2 of 6. One cell's values scatter about the glass's.", "atoms_in_the_cell": {"C": 52, "H": 36, "Si": 36}, "structure": {"method": "A learned potential's quench, last relaxed in r²SCAN+rVV10 by our DFT code.", "cubic_cell_side_angstrom": 11.093, "positions_angstrom": {"C": [[8.98, 2.26, 10.41], [0.25, 5.64, 1.15], [8.89, 3.64, 1.65], [9.71, 7.12, 5.0], [5.87, 9.09, 5.16], [2.7, 4.1, 8.88], [5.12, 7.14, 2.3], [10.67, 7.93, 10.42], [4.18, 10.86, 7.55], [0.02, 8.99, 6.7], [2.77, 8.23, 6.64], [7.2, 2.48, 6.03], [5.55, 8.58, 8.37], [5.66, 0.99, 10.52], [8.25, 9.19, 6.99], [8.64, 10.12, 4.26], [9.69, 10.46, 9.2], [8.9, 7.09, 2.17], [9.21, 0.04, 1.45], [3.76, 6.37, 10.68], [10.1, 0.86, 6.58], [6.72, 9.44, 2.31], [3.49, 1.99, 3.12], [0.62, 10.3, 3.42], [8.38, 6.13, 3.07], [5.78, 0.8, 4.02], [8.69, 7.96, 7.89], [7.7, 8.51, 10.8], [10.21, 4.74, 4.09], [5.5, 0.11, 7.36], [3.0, 3.76, 0.87], [4.56, 9.34, 0.02], [0.28, 2.52, 1.97], [9.09, 5.84, 4.39], [2.44, 0.51, 0.86], [2.57, 8.63, 5.37], [1.68, 8.67, 0.9], [10.76, 7.64, 3.98], [3.78, 9.91, 2.89], [0.67, 5.15, 10.92], [6.81, 5.3, 0.65], [8.99, 5.61, 10.14], [4.18, 7.1, 3.55], [4.03, 4.33, 1.56], [11.06, 10.81, 9.84], [10.06, 8.03, 2.56], [4.21, 2.42, 6.32], [6.77, 7.85, 4.82], [6.79, 11.02, 10.47], [2.33, 8.74, 9.19], [0.29, 6.41, 7.94], [6.27, 3.84, 3.54]], "H": [[4.24, 6.4, 9.69], [2.74, 4.82, 8.07], [5.96, 2.72, 8.41], [0.4, 4.09, 10.76], [5.4, 1.3, 9.52], [7.89, 7.22, 7.99], [1.88, 3.4, 8.69], [9.85, 3.78, 4.5], [1.64, 1.18, 7.17], [10.9, 0.29, 10.76], [8.24, 1.9, 3.57], [3.63, 3.53, 8.87], [8.3, 5.7, 9.29], [8.38, 5.39, 5.09], [3.16, 6.84, 3.24], [5.93, 1.89, 11.08], [3.89, 3.46, 6.32], [0.36, 6.81, 3.76], [6.28, 4.52, 4.4], [10.57, 1.49, 7.34], [0.02, 4.99, 4.65], [8.0, 3.12, 6.42], [10.75, 0.85, 5.71], [7.82, 1.12, 8.23], [9.78, 2.54, 9.7], [1.75, 0.45, 0.01], [9.0, 10.89, 4.95], [3.7, 4.44, 4.23], [5.75, 7.51, 8.32], [9.15, 1.34, 6.31], [0.77, 0.23, 3.8], [0.6, 0.33, 9.18], [0.08, 2.05, 2.95], [0.77, 5.53, 7.51], [6.55, 6.92, 5.36], [4.48, 6.34, 4.29]], "Si": [[8.05, 6.76, 0.33], [0.9, 9.23, 10.31], [9.81, 10.25, 7.31], [10.57, 4.26, 2.25], [5.85, 1.99, 7.11], [10.73, 6.22, 9.7], [4.04, 1.36, 4.78], [0.15, 7.56, 1.12], [4.27, 0.13, 0.36], [2.07, 10.07, 2.09], [7.45, 4.62, 2.3], [8.34, 4.04, 11.0], [6.14, 9.27, 10.05], [9.14, 8.7, 9.63], [1.33, 8.03, 7.76], [3.13, 8.16, 10.8], [4.1, 8.84, 4.38], [2.18, 2.2, 1.71], [8.3, 0.67, 9.57], [6.39, 9.58, 6.99], [6.76, 10.32, 3.97], [9.88, 10.05, 2.79], [3.06, 0.99, 6.78], [9.62, 1.84, 1.13], [6.97, 2.23, 4.26], [7.73, 10.17, 0.87], [2.55, 4.92, 10.56], [3.78, 9.06, 7.99], [6.81, 7.64, 2.97], [4.99, 5.81, 0.94], [4.98, 8.98, 1.76], [10.17, 7.34, 6.85], [8.44, 8.56, 5.24], [4.6, 0.52, 2.59], [4.41, 3.64, 3.2], [0.75, 9.0, 4.86]]}}, "density": {"method": "It's an input.", "g_per_cm3": 2.03}, "pressure": {"method": "The static pressure at that density, in r²SCAN+rVV10 by our DFT code.", "known_error": "It was within 1.5 GPa of VASP's in 19 films. It depends on the quench, and isn't a prediction of a deposited film's stress.", "gpa": -2.8}, "thermal_conductivity": {"method": "Calculated by the harmonic theory of Allen and Feldman, in r²SCAN+rVV10 without spin, by our plane-wave PAW DFT code. That relaxed the cell's atoms again at its volume, to 0.003 eV/Å, and found its force constants by perturbation theory, at 500 eV and the k-point (¼, ¼, ¼). They were interpolated to 4×4×4 wavevectors. The long-ranged forces of the Born charges are left out in this cell, where the filled and empty levels at that k-point, which may be a defect's, lie within 0.5 eV, and the levels there are smeared by 0.05 eV. A mode's diffusivity sums its couplings to the others by the heat flux, and we gave that sum's delta function a Gaussian's standard deviation of 1.8 meV, which is four spacings of the lower half of the modes. The modes have Bose–Einstein statistics, and the structure is frozen at every temperature. Anharmonicity, the long free paths of sound waves, any electrons' heat and a film's interfaces are left out.", "known_error": "It failed its check, and can read far too low. For 17 films of silicon nitride, silicon and carbon at room temperature, it gave a median 0.7 of the measured value, and 0.4 to 1.0 for eight in ten. It told them apart no better than one constant does. Hydrogenated silicon came out at a third of the measured value, and a bulk diamond-like carbon at under a tenth. Three carbon films read 0.8 to 1.5 at room temperature, and 0.4 to 0.9 at 100 K.", "cautions": ["Some of these results are doubtful; see the notes after them."], "at_300_k_w_per_m_k": 0.744, "along_x_y_and_z_at_300_k_w_per_m_k": [0.851, 0.661, 0.719], "by_temperature_w_per_m_k": {"100 K": 0.314, "150 K": 0.48, "200 K": 0.599, "250 K": 0.683, "300 K": 0.744, "400 K": 0.82, "500 K": 0.864, "600 K": 0.891}, "notes_on_the_results": {"cautions": ["In this cell, halving or doubling the Gaussian changes the value at 100 K by 14%."]}}, "run_times": ["r²SCAN+rVV10 relaxation, perturbation theory and Allen–Feldman sums in our DFT code (124 atoms): 996 s on 16 vCPUs (AMD EPYC)."]}